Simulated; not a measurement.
{"formula": "KNp(SO4)2", "space_group": "P-1", "property": "effective masses", "method": {"name": "r²SCAN without spin–orbit coupling or phonons, as the bare bands' conductivity masses, averaged over each edge's carriers at 300 K", "program": "The DFT code and BoltzTraP2 26.3.1"}, "notes": ["A carrier's mass is the harmonic mean over directions.", "The distance to the next band is the least at one k-point, among the states within 0.1 eV of the edge.", "A density-of-states mass is that of one band with both spins which would hold as many carriers.", "The moments are held in their order, which a real crystal may have lost at 300 K. Another order, even of nearly the same energy, can halve or double a heavy mass.", "Values are capped at 50 mₑ. A heavier mass is only rough, and the interpolation's noise can make it far too light.", "In reality an actinide's 5f bands are much changed by spin–orbit coupling and by correlation, which are left out, so the figures for any edge that is made of them are only a rough guide.", "Coordinates of k are in the reciprocal axes of the conventional cell.", "The remaining notes are on the crystal's structure and ground state.", "A partly filled 5f shell has several states in r²SCAN, and a calculation can end in one that is up to 0.1 eV per atom above the lowest, with another gap and another ranking of the magnetic orders.", "The ground state's moments on neptunium are the spins alone, without the orbital moments that spin–orbit coupling brings. The real moments on neptunium, and their order, may be quite different, or they may vanish.", "r²SCAN puts the filled 5f levels of neptunium too high and the empty ones too low, so the real gap may be much wider than r²SCAN's, as it was by 1.5 to 2 eV in our tests of three dioxides.", "With spin–orbit coupling a gap in r²SCAN is usually too narrow, so it needn't be nearer the real one than the gap without.", "r²SCAN can choose the wrong magnetic order, or give one to a crystal that really has none."], "caution": "Some of these results are doubtful; see the notes after them.", "structure": {"cell": {"a": 5.437, "b": 7.007, "c": 8.382, "alpha": 86.26, "beta": 88.03, "gamma": 88.44}, "sites": [["K", "2i", 0.248, 0.348, 0.1808], ["Np", "2i", 0.3183, 0.1801, 0.6969], ["S", "2i", 0.224, 0.6927, 0.547], ["S", "2i", 0.2409, 0.8276, 0.0707], ["O", "2i", 0.0152, 0.716, 0.1041], ["O", "2i", 0.0275, 0.2267, 0.4794], ["O", "2i", 0.2153, 0.549, 0.6825], ["O", "2i", 0.2312, 0.9255, 0.9108], ["O", "2i", 0.2694, 0.9612, 0.199], ["O", "2i", 0.3275, 0.6107, 0.4008], ["O", "2i", 0.3911, 0.8515, 0.5793], ["O", "2i", 0.4616, 0.6963, 0.0778]], "relaxed_in": "r²SCAN", "starting_structure": "a measured one from the Crystallography Open Database"}, "values": {"electron_mass_mₑ": "over 50", "electron_masses_by_direction_mₑ": {"at 14° from [1−11]": "over 50", "at 23° from a": "over 50", "at 9° from [011]": "over 50"}, "electron_density_of_states_mass_mₑ": 21, "effective_density_of_conduction_states_at_300_K_per_cm3": 2.4e+21, "conduction_bottom_at": "zone-boundary point k = (0, 0, 0.5)", "distance_to_the_next_conduction_band_of_its_spin_eV": 0.0, "distance_to_the_conduction_bottom_of_the_other_spin_eV": 0.83, "hole_mass_mₑ": "over 50", "hole_masses_by_direction_mₑ": {"at 6° from [101]": 45, "at 4° from b": "over 50", "at 25° from [10−1]": "over 50"}, "hole_density_of_states_mass_mₑ": 20, "effective_density_of_valence_states_at_300_K_per_cm3": 2.3e+21, "valence_top_at": "near k = (−0.31, 0.49, 0.19)", "distance_to_the_next_valence_band_of_its_spin_eV": 0.0, "distance_to_the_valence_top_of_the_other_spin_eV": 2.8}, "ground_state": {"method": "r²SCAN", "program": "dft", "energy_above_hull_meV_per_atom": 0, "magnetic_order": "ferromagnetic", "kind_of_order_is_decided_in_this_method": false}, "notes_on_the_results": {"notes": ["Electrons, whose edge lies at the zone-boundary point k = (0, 0, 0.5): 57 mₑ at 14° from [1−11], 72 at 23° from a and 180 at 9° from [011], with a harmonic mean of 81. Their density-of-states mass, that of one band with both spins which would hold as many carriers as all their valleys do, is 20.8 mₑ. At the edge's own wavevector, the next band of its spin lies 0.01 eV higher. Among the states within 0.1 eV of the edge, that vertical distance falls to zero. The other spin's edge lies about 0.83 eV higher.", "Holes, whose edge lies at a point near k = (−0.31, 0.49, 0.19): 44.8 mₑ at 6° from [101], 130 at 4° from b and 300 at 25° from [10−1], with a harmonic mean of 90. Their density-of-states mass, that of one band with both spins which would hold as many carriers as all their valleys do, is 20.4 mₑ. At the edge's own wavevector, the next band of its spin lies 0.05 eV lower. Among the states within 0.1 eV of the edge, that vertical distance falls to zero. The other spin's edge lies about 2.80 eV lower.", "The gap of these bands, 2.10 eV, is well under HSE06's, 4.09, so their edges may be other states than the real ones, or have other shapes.", "A check of the slopes at some points suggests that the interpolation makes the holes about 13% too heavy.", "The remaining notes are on the crystal's structure and ground state.", "The magnetic order is undecided, since the lowest states are too close to rank with confidence."], "on_the_method": {"known_error": "We have no test on magnets or on bands as narrow as its electrons' and holes', whose masses depend strongly on the functional, and whose real carriers often hop as small polarons."}}, "run_times": {"this_property": ["r²SCAN single point with band energies, 5 runs (24 atoms, 144 k-points, spin-polarised): from 2.2 min (bands at 2 k-points) to 4.6 min (bands at 320 k-points) on 16 vCPUs (AMD EPYC), summing to 16 min.", "BoltzTraP2, band interpolation and Boltzmann transport (24 atoms, 14 bands, 103 irreducible k-points): 5 s on 4 vCPUs (AMD EPYC).", "Together these used 4.2 vCPU-hours."]}}